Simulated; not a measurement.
{"formula": "Cs6K3AlSb4", "space_group": "P6_3/mmc", "property": "orbital make-up of the electronic states", "method": {"name": "r²SCAN+rVV10, with Löwdin's projections of the states", "program": "our DFT code", "known_error": "In our tests on 61 crystals, our DFT code and VASP agreed within 0.05 eV on a centre and 1 point on a share nine times in ten, but another choice of orbitals often changes a share by 10 to 60% of itself, and typically moves a centre by 0.1 eV, or by 0.3 for an early metal's d and 0.7 for a metal's p."}, "notes": ["Our DFT code projects the states on free atoms' orbitals, made orthogonal by Löwdin's method, and our own script averages over energy, so counts and shares are approximate.", "A shell's centre is the mean energy of the middle 80% of its filled states, over all its element's atoms, and its marks are the means around their 10% and 90% points. Its count includes its share of the bonds, so a formally empty shell has one too.", "Energies are from the valence-band top, and states are counted down to −17 eV. A shell may have gaps between its marks, so its centre is a mean and needn't be a level. Weight in a distant band can pull a mark far out, and the centre too.", "The shares of the highest filled and the lowest empty state are means over any states that are degenerate with them. Those within 0.3 eV can differ, since a flatter band nearby can outweigh that state.", "The empty d shell of Cs isn't projected on, so the other atoms' shares take in part of that weight.", "These states are calculated without spin–orbit coupling, which would split Cs 5p and Sb 5p.", "The remaining notes are on the crystal's structure and ground state.", "Without spin–orbit coupling, a narrow gap in r²SCAN+rVV10 of a compound of Sb, Te, Hg or Tl can be too wide as well as too narrow."], "caution": "Some of these results are doubtful; see the notes after them.", "values": {"filled_shells": {"Cs 5p": {"electrons_per_atom": 6.0, "centre_eV": -9.86, "lower_mark_eV": -10.3, "upper_mark_eV": -9.5}, "K 3p": {"electrons_per_atom": 6.0, "centre_eV": -14.78, "lower_mark_eV": -14.8, "upper_mark_eV": -14.6}, "Al 3p": {"electrons_per_atom": 2.1, "centre_eV": null, "lower_mark_eV": null, "upper_mark_eV": -1.1}, "Sb 5s": {"electrons_per_atom": 1.7, "centre_eV": -7.76, "lower_mark_eV": -8.7, "upper_mark_eV": -6.1}, "Sb 5p": {"electrons_per_atom": 4.6, "centre_eV": -0.74, "lower_mark_eV": -2.3, "upper_mark_eV": -0.2}}, "shares_within_0.3_eV_of_the_valence_band_top_percent": {"Sb 5p": 91, "the rest": 9}, "shares_within_0.3_eV_of_the_conduction_band_bottom_percent": {"Al 3p": 24, "Sb 5p": 13, "Sb 5s": 3, "the rest": 60}, "shares_of_the_highest_filled_state_percent": {"Sb 5p": 95, "the rest": 5}, "shares_of_the_lowest_empty_state_percent": {"Sb 5s": 19, "Sb 5p": 6, "the rest": 74}}, "structure": {"cell": {"a": 10.948, "c": 11.463}, "sites": [["Cs", "12k", 0.2094, 0.4188, 0.5426], ["K", "6h", 0.1193, 0.2386, 0.25], ["Al", "2c", "1/3", "2/3", 0.25], ["Sb", "2a", 0, 0, 0], ["Sb", "6h", 0.4731, 0.9462, 0.25]], "relaxed_in": "r²SCAN+rVV10", "starting_structure": "a measured one from the Crystallography Open Database"}, "ground_state": {"method": "r²SCAN+rVV10", "program": "our DFT code", "energy_above_hull_meV_per_atom": 0, "magnetic_order": "none"}, "notes_on_the_results": {"notes": ["Part of Al 3p lies far down, among the s bands, which pull its lower mark down to −8.2 eV, and can pull its centre too, which comes out at −3.10 eV, so neither is given as a value.", "The highest energy at which Cs 5p holds most of the states is −9.31 eV, and the next band begins 0.70 eV above that. The highest energy at which K 3p holds most of the states is −14.61 eV, and the next band begins 4.05 eV above that.", "The rest of the states lies in shells that aren't named, such as most elements' outer s, or in no orbital, as between the atoms. At the conduction-band bottom it is so large that the named shells are a poor description. Most metals' empty p shells aren't projected on, so their neighbours' counts and shares take in part of that weight."]}, "run_times": {"this_property": ["Our DFT code, r²SCAN+rVV10 single point with density of states (28 atoms, 3×3×3 k-mesh, 180-point k-mesh for the density of states): 68 s on 16 vCPUs (AMD EPYC)."]}}